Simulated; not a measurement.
{"formula": "C18H14N2O2S2", "space_group": "P2_1/c", "property": "band gap", "method": {"name": "HSE06, without phonons or spin–orbit coupling, but for the values that name the coupling", "program": "dft", "known_error": ""}, "notes": ["HSE06's band edges were sought on its k-mesh, at points where the ground state's bands lie at or near their edges, and where its own levels pointed to a narrower gap. So a place that symmetry doesn't fix is usually taken from those bands, and is only rough.", "Coordinates of k are in the reciprocal axes of the conventional cell."], "values": {"band_gap_eV": 2.67, "gap_type": "direct", "valence_top_at": "near k = (0, 0, 0.33)", "conduction_bottom_at": "near k = (0, 0, 0.33)", "least_direct_gap_eV": 2.67, "band_gap_with_spin_orbit_eV": 2.67}, "measured": ["Measured: optical gap 2.46 eV (diffuse reflectance)."], "structure": {"cell": {"a": 3.829, "b": 10.384, "c": 18.429, "beta": 92.42}, "sites": [["C", "4e", 0.0629, 0.1277, 0.264], ["C", "4e", 0.0753, 0.5593, 0.9931], ["C", "4e", 0.1031, 0.0165, 0.3833], ["C", "4e", 0.1187, 0.1322, 0.1903], ["C", "4e", 0.1749, 0.0236, 0.3069], ["C", "4e", 0.2358, 0.1289, 0.0419], ["C", "4e", 0.2919, 0.0301, 0.158], ["C", "4e", 0.3545, 0.577, 0.7737], ["C", "4e", 0.4114, 0.574, 0.7004], ["H", "4e", -0.048, 0.1378, 0.0435], ["H", "4e", 0.023, 0.2135, 0.1584], ["H", "4e", 0.079, 0.7064, 0.2122], ["H", "4e", 0.3096, 0.105, 0.9872], ["H", "4e", 0.3585, 0.2195, 0.0596], ["H", "4e", 0.4507, 0.6572, 0.8065], ["H", "4e", 0.4462, 0.1506, 0.8253], ["O", "4e", 0.3575, 0.0243, 0.0867], ["N", "4e", 0.1742, 0.5838, 0.9252], ["S", "4e", 0.0928, 0.6474, 0.0725]], "relaxed_in": "r²SCAN+rVV10", "starting_structure": "a measured one from the Crystallography Open Database"}, "ground_state": {"method": "r²SCAN+rVV10", "program": "dft", "energy_above_hull_meV_per_atom": 234, "band_gap_eV": 2.11, "magnetic_order": "none"}, "notes_on_the_results": {"notes": ["The conduction bands are as low at Γ, to within 0.01 eV.", "Spin–orbit coupling doesn't change the gap in r²SCAN on this structure, and so is taken not to change HSE06's.", "The remaining notes are on the crystal's structure and ground state.", "Its volume ends 7% smaller than in the measured structure from which it began. The calculation leaves out thermal and zero-point expansion."]}, "run_times": {"this_property": ["HSE06 single point with band energies (76 atoms, 18 k-points, bands at 9 k-points): 96 s on 32 vCPUs (Intel Xeon).", "r²SCAN single point, 2 runs (76 atoms): 13 s (16 k-points) and 27 s (54 k-points) on 16 vCPUs (Intel Xeon).", "r²SCAN single point with band energies, 4 runs (76 atoms, 16 k-points): from 17 s (bands at 15 k-points) to 37 s (bands at 17 k-points) on 16 vCPUs (Intel Xeon), summing to 98 s.", "r²SCAN+SOC single point with band energies (76 atoms, 16 k-points, with a search for the band edges over many further k-points): 33 s on 16 vCPUs (Intel Xeon).", "Together these used 97 vCPU-minutes.", "Of these, the runs added for a study of the band edges with spin–orbit coupling (methods run: r²SCAN, r²SCAN+SOC) used 46 vCPU-minutes.", "A calculation may also rest on runs that weren't added for it."]}}